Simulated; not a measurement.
{"material": "amorphous SiO₂/largely crystalline HfO₂ with an oxide layer of 50% B and 50% Mg", "family": "dipole layers between amorphous silica and largely crystalline hafnia", "design": {"dopant": "Mg", "codopant": "B", "share": 50}, "added_cations_1e14_per_cm2": {"B": 3.63, "Mg": 3.63}, "method": "Learned potentials made this structure. NEP89 quenched the two films, and PET-MAD relaxed them, and then, with every mass set to 25 u, melted the middle of the stack at 5000 K, held it at 3200 K for 4.5 ps, cooled it to 1400 K in 9 ps and then to 100 K, and relaxed it. r²SCAN at 500 eV (PAW, Γ point, dipole correction) then relaxed it for up to 12 steps, towards 0.12 eV/Å. Atoms tagged 0 stayed where the potentials put them, and those tagged 2 moved as one body. The undoped stacks' and crystalline oxides' values were calculated beforehand in the DFT code, with the same PAW files. A threshold shift is the vacuum step of a blank, which is the same stack with a layer of HfO₂, less this stack's.", "check_against_measurements": "This method missed its check: for six elements, differences between mean shifts were 0.32 V off, where 0.25 was allowed and predicting no change gives 0.44. That supports a large change's direction, and not its size. The other quantities are unchecked.", "limits": "There is no silicon channel, gate metal or fixed charge, and the layer was put at the interface by hand. The potentials have no explicit long-range electrostatics. PET-MAD's energies favour large dipoles more than r²SCAN's do, so it probably exaggerates differences between layers. The slab's free faces can set its gap. The melt's height is fixed by an assumed volume for each oxide, which the added thickness mostly repeats.", "note": "This is one small glass. Its step scatters from glass to glass by 0.6 to 1.2 V, depending on the layer, so only the mean of many is a prediction. A state's shares are as the DFT code divides it among the atoms, and another division would give other shares.", "zero_of_the_shifts": "The blank only adds HfO₂ to HfO₂, which should shift nothing, yet its vacuum step lies 0.26 ± 0.05 V from that of the stack with no layer, for an unknown cause. So the zero of these shifts is unsure by about that much, and those from the blank were mostly more negative than the measured ones. This layer's mean shift is negative from the blank and positive from the stack with no layer, so the calculation doesn't show which way it moves a threshold.", "threshold_shift_of_all_cells_V": {"mean": -0.23, "standard_error": 0.079, "cells": 127, "mean_from_the_stack_with_no_layer": 0.039}, "r2SCAN": {"vacuum_step_hafnia_less_silica_eV": -1.243, "slab_gap_eV": 4.251, "highest_filled_state_shares": {"O": 0.93, "Si": 0.0, "Hf": 0.07, "Mg": 0.0, "B": 0.0}, "lowest_empty_state_shares": {"O": 0.4, "Si": 0.0, "Hf": 0.59, "Mg": 0.0, "B": 0.01}, "threshold_shift_V": -0.615, "largest_force_left_eV_per_angstrom": 0.097, "dopants": {"B": {"effective_coordination_number": 2.94, "oxygen_bond_angstrom": 1.373, "share_of_its_oxygens_on_Si": 0.17, "share_of_its_oxygens_on_Hf": 0.83}, "Mg": {"effective_coordination_number": 4.34, "oxygen_bond_angstrom": 2.048, "share_of_its_oxygens_on_Si": 0.47, "share_of_its_oxygens_on_Hf": 0.58}}, "Si_O_Si_bridges": 45, "oxygens_on_one_Si": 6, "O_O_bonds": 0}, "structure_from_the_learned_potentials": {"cell_angstrom": [10.5, 10.5, 29.0], "elements": "O O Si O Si O O O O O Si Si O O O O O O O Si O O Si O O O O O Si O O O O Si O Si O Si O O Si O O O Si O O O Si O Si Si Si Si Si O O O O O O O O O Si Si Si Si O Si O Si Hf O O O Hf Hf O O O O O O Hf Hf O O O O O O O O O O O O O O O Hf Hf O O Hf Hf O O Hf Hf O O O Hf O O Hf Hf Hf O Hf O O O O O Hf O O Hf Hf O Hf O O O O Hf Hf O O Hf Hf O O Mg O O Mg B O B O O O B B Mg Mg O O", "tags": "000100110111100000111011001101010000010101100100101111111100111110000000112212212121222121111221222222112111122221221122112121122211211112121112111111111111111111", "positions_angstrom": [[3.497, 2.172, 6.536], [4.709, 10.22, 8.864], [0.591, 2.062, 8.898], [7.465, 2.561, 9.557], [2.102, 1.363, 6.547], [1.678, 7.81, 5.439], [0.724, 2.176, 10.49], [3.901, 4.869, 12.751], [9.574, 1.588, 8.555], [8.612, 0.448, 10.74], [6.894, 3.961, 9.949], [0.078, 5.643, 12.026], [5.626, 3.903, 10.983], [1.025, 2.388, 5.881], [9.637, 4.157, 6.63], [4.038, 8.484, 6.091], [7.383, 0.137, 8.506], [5.687, 0.768, 6.696], [4.178, 6.05, 10.605], [2.828, 6.027, 13.366], [0.002, 6.048, 10.464], [10.448, 8.305, 9.172], [4.756, 0.998, 9.928], [8.04, 4.717, 10.816], [1.365, 6.654, 7.819], [8.922, 6.267, 8.25], [8.23, 7.321, 10.554], [2.338, 7.878, 10.099], [2.509, 8.99, 6.197], [8.176, 10.248, 13.242], [2.26, 10.498, 5.671], [3.278, 1.124, 10.652], [4.19, 7.248, 8.467], [8.236, 1.189, 9.374], [9.948, 6.637, 5.904], [6.011, 10.142, 7.838], [7.526, 5.428, 6.21], [3.918, 7.532, 10.039], [5.747, 3.474, 6.611], [4.633, 8.509, 11.135], [4.978, 2.168, 7.151], [9.139, 6.091, 12.688], [0.425, 4.096, 12.301], [4.911, 2.234, 8.794], [9.001, 5.64, 6.758], [6.355, 6.132, 12.2], [5.216, 6.1, 6.571], [1.629, 1.094, 8.095], [0.53, 2.504, 12.042], [0.963, 3.523, 8.258], [5.068, 5.25, 11.646], [9.508, 7.021, 9.555], [4.219, 8.808, 12.699], [3.147, 1.022, 12.256], [7.89, 6.121, 11.615], [1.349, 6.434, 12.749], [3.61, 7.404, 13.27], [1.908, 2.005, 12.794], [6.573, 4.87, 8.664], [2.074, 9.091, 7.749], [5.322, 9.355, 13.69], [5.829, 0.816, 11.084], [0.08, 9.73, 12.046], [2.931, 9.9, 12.664], [9.356, 0.208, 12.136], [6.244, 4.941, 7.057], [4.938, 7.596, 7.099], [1.471, 7.997, 8.745], [6.199, 8.6, 7.371], [1.042, 6.544, 6.22], [1.518, 5.007, 5.936], [0.704, 3.779, 6.656], [9.913, 8.978, 19.469], [2.868, 5.54, 18.02], [6.284, 6.503, 21.746], [9.784, 3.98, 21.556], [2.277, 1.865, 16.734], [8.034, 5.387, 22.038], [8.029, 9.267, 23.492], [8.133, 10.474, 19.928], [6.284, 3.978, 21.554], [4.031, 2.507, 15.702], [2.783, 6.502, 21.748], [6.443, 7.954, 17.514], [4.533, 5.388, 22.038], [1.032, 0.14, 22.024], [8.037, 6.828, 23.558], [7.666, 2.714, 19.371], [9.783, 1.259, 21.738], [4.0, 0.333, 16.482], [9.901, 7.696, 17.656], [8.009, 7.97, 19.601], [4.456, 10.336, 19.901], [4.531, 9.268, 23.496], [4.533, 6.827, 23.561], [2.059, 2.474, 18.526], [6.28, 9.231, 21.543], [4.532, 4.014, 23.507], [9.784, 6.505, 21.736], [4.531, 1.572, 23.553], [9.784, 9.234, 21.541], [6.284, 7.977, 23.129], [6.134, 4.064, 19.401], [4.438, 7.962, 19.191], [2.783, 9.228, 21.542], [7.971, 6.561, 18.209], [9.557, 3.81, 19.368], [4.642, 2.979, 18.822], [8.007, 5.252, 19.902], [1.032, 5.388, 22.037], [9.784, 7.975, 23.123], [1.034, 4.014, 23.509], [1.033, 1.571, 23.555], [9.572, 5.229, 17.969], [2.783, 7.977, 23.129], [2.782, 1.254, 21.737], [0.941, 4.853, 19.759], [5.767, 9.434, 16.066], [9.783, 2.721, 23.136], [6.283, 2.72, 23.134], [7.571, 9.138, 15.263], [0.263, 9.25, 16.372], [8.032, 4.013, 23.511], [5.908, 0.944, 15.244], [2.781, 3.978, 21.553], [4.58, 5.258, 20.015], [0.931, 5.816, 16.142], [4.531, 0.138, 22.022], [1.028, 6.826, 23.558], [6.283, 1.255, 21.74], [8.214, 1.074, 18.311], [3.002, 4.016, 19.37], [8.033, 1.572, 23.557], [2.789, 9.116, 19.497], [1.048, 10.263, 19.871], [1.522, 3.458, 15.754], [1.108, 7.706, 19.61], [1.032, 9.266, 23.495], [0.92, 6.23, 18.154], [8.033, 0.141, 22.023], [6.504, 10.48, 17.771], [9.776, 2.324, 18.128], [6.137, 9.131, 19.334], [2.783, 2.72, 23.132], [2.658, 5.132, 14.69], [1.918, 8.508, 15.133], [3.396, 3.217, 14.02], [9.774, 1.727, 12.66], [9.828, 9.071, 14.582], [6.052, 0.639, 13.086], [2.802, 8.387, 16.181], [6.344, 5.375, 17.863], [1.613, 4.809, 15.627], [4.118, 8.033, 16.187], [1.027, 0.512, 16.114], [9.579, 10.135, 17.791], [4.708, 1.308, 15.784], [8.507, 9.461, 14.368], [1.121, 8.875, 13.354], [4.675, 6.604, 17.8], [2.12, 8.605, 17.413], [4.311, 1.69, 13.116]]}, "structure_after_r2SCAN": {"cell_angstrom": [10.5, 10.5, 29.0], "elements": "O O Si O Si O O O O O Si Si O O O O O O O Si O O Si O O O O O Si O O O O Si O Si O Si O O Si O O O Si O O O Si O Si Si Si Si Si O O O O O O O O O Si Si Si Si O Si O Si Hf O O O Hf Hf O O O O O O Hf Hf O O O O O O O O O O O O O O O Hf Hf O O Hf Hf O O Hf Hf O O O Hf O O Hf Hf Hf O Hf O O O O O Hf O O Hf Hf O Hf O O O O Hf Hf O O Hf Hf O O Mg O O Mg B O B O O O B B Mg Mg O O", "tags": "000100110111100000111011001101010000010101100100101111111100111110000000112212212121222121111221222222112111122221221122112121122211211112121112111111111111111111", "positions_angstrom": [[3.497, 2.172, 6.536], [4.709, 10.22, 8.864], [0.591, 2.062, 8.898], [7.464, 2.567, 9.553], [2.102, 1.363, 6.547], [1.678, 7.81, 5.439], [0.725, 2.174, 10.484], [3.917, 4.906, 12.812], [9.574, 1.588, 8.555], [8.594, 0.46, 10.739], [6.891, 3.965, 9.956], [0.109, 5.64, 12.024], [5.623, 3.915, 10.996], [1.025, 2.388, 5.881], [9.637, 4.157, 6.63], [4.038, 8.484, 6.091], [7.383, 0.137, 8.506], [5.687, 0.768, 6.696], [4.196, 6.068, 10.638], [2.86, 6.108, 13.402], [0.02, 6.043, 10.459], [10.448, 8.305, 9.172], [4.76, 1.004, 9.919], [8.044, 4.712, 10.822], [1.365, 6.654, 7.819], [8.922, 6.267, 8.25], [8.243, 7.311, 10.559], [2.339, 7.866, 10.097], [2.509, 8.99, 6.197], [8.152, 10.283, 13.208], [2.26, 10.498, 5.671], [3.297, 1.155, 10.652], [4.19, 7.248, 8.467], [8.236, 1.189, 9.374], [9.948, 6.637, 5.904], [6.011, 10.142, 7.838], [7.526, 5.428, 6.21], [3.92, 7.533, 10.037], [5.747, 3.474, 6.611], [4.649, 8.549, 11.089], [4.978, 2.168, 7.151], [9.169, 6.087, 12.686], [0.436, 4.091, 12.289], [4.911, 2.234, 8.794], [9.001, 5.64, 6.758], [6.38, 6.126, 12.226], [5.216, 6.1, 6.571], [1.629, 1.094, 8.095], [0.542, 2.504, 12.038], [0.963, 3.523, 8.258], [5.079, 5.26, 11.679], [9.519, 7.013, 9.559], [4.239, 8.861, 12.645], [3.17, 1.068, 12.258], [7.912, 6.115, 11.626], [1.386, 6.403, 12.741], [3.636, 7.471, 13.215], [1.901, 1.98, 12.773], [6.573, 4.87, 8.664], [2.074, 9.091, 7.749], [5.346, 9.396, 13.64], [5.835, 0.834, 11.069], [0.068, 9.752, 12.0], [2.954, 9.944, 12.649], [9.351, 0.232, 12.122], [6.244, 4.941, 7.057], [4.938, 7.596, 7.099], [1.471, 7.997, 8.745], [6.199, 8.6, 7.371], [1.042, 6.544, 6.22], [1.518, 5.007, 5.936], [0.704, 3.779, 6.656], [9.733, 8.961, 19.377], [2.663, 5.612, 17.955], [6.045, 6.462, 21.664], [9.545, 3.939, 21.474], [2.551, 1.921, 16.71], [7.795, 5.346, 21.956], [7.791, 9.225, 23.409], [7.919, 10.462, 19.839], [6.045, 3.937, 21.472], [4.388, 2.647, 15.701], [2.545, 6.461, 21.665], [6.279, 7.949, 17.398], [4.294, 5.347, 21.956], [0.793, 0.099, 21.941], [7.798, 6.786, 23.476], [7.402, 2.698, 19.272], [9.544, 1.218, 21.656], [4.122, 0.411, 16.247], [9.819, 7.748, 17.529], [7.819, 7.958, 19.492], [4.24, 10.308, 19.798], [4.292, 9.226, 23.413], [4.295, 6.786, 23.479], [1.822, 2.587, 18.333], [6.042, 9.19, 21.46], [4.293, 3.972, 23.425], [9.545, 6.464, 21.654], [4.292, 1.531, 23.47], [9.545, 9.192, 21.458], [6.045, 7.936, 23.046], [5.873, 4.032, 19.287], [4.279, 7.918, 19.122], [2.545, 9.187, 21.459], [7.732, 6.548, 18.116], [9.298, 3.826, 19.288], [4.36, 3.004, 18.592], [7.736, 5.237, 19.81], [0.794, 5.347, 21.954], [9.545, 7.934, 23.041], [0.795, 3.973, 23.426], [0.794, 1.53, 23.472], [9.312, 5.251, 17.873], [2.545, 7.936, 23.046], [2.544, 1.213, 21.654], [0.697, 4.85, 19.654], [5.738, 9.42, 15.941], [9.545, 2.68, 23.054], [6.044, 2.679, 23.052], [7.577, 9.079, 15.202], [0.253, 9.442, 16.382], [7.793, 3.972, 23.428], [6.125, 0.967, 15.151], [2.543, 3.937, 21.47], [4.35, 5.206, 19.94], [0.744, 5.476, 16.09], [4.293, 0.097, 21.94], [0.79, 6.785, 23.476], [6.044, 1.214, 21.658], [8.016, 1.077, 18.233], [2.738, 4.068, 19.284], [7.794, 1.53, 23.474], [2.598, 9.029, 19.431], [0.847, 10.223, 19.787], [1.902, 3.41, 15.443], [0.919, 7.668, 19.51], [0.793, 9.225, 23.412], [0.678, 6.196, 18.01], [7.794, 0.1, 21.94], [6.345, 10.455, 17.691], [9.545, 2.357, 18.078], [5.939, 9.128, 19.25], [2.544, 2.679, 23.05], [2.758, 5.453, 14.85], [1.82, 8.493, 15.089], [3.522, 3.284, 14.088], [9.772, 1.742, 12.654], [9.85, 9.316, 14.588], [6.123, 0.676, 13.046], [2.723, 8.428, 16.112], [6.107, 5.371, 17.774], [1.712, 4.77, 15.546], [4.034, 8.088, 16.09], [1.218, 0.614, 16.152], [9.443, 10.194, 17.718], [4.941, 1.403, 15.666], [8.497, 9.534, 14.352], [1.118, 9.017, 13.353], [4.482, 6.619, 17.66], [2.073, 8.699, 17.348], [4.333, 1.723, 13.133]]}, "run_times": ["melt and quench of 2 cells with the learned potential PET-MAD, 64 runs (162 atoms): 2,674 to 4,575 s each on 4 vCPUs (AMD EPYC, Intel Xeon).", "r²SCAN relaxation, 128 runs (162 atoms): 99 to 1,332 s each on 16 vCPUs (AMD EPYC, Intel Xeon).", "HSE06 single point, 4 runs (162 atoms): 365 to 832 s each on 16 vCPUs (AMD EPYC, Intel Xeon)."]}